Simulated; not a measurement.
{"material": "amorphous SiO₂/largely crystalline HfO₂ with an oxide layer of 50% Ba and 50% Y", "family": "dipole layers between amorphous silica and largely crystalline hafnia", "design": {"dopant": "Y", "codopant": "Ba", "share": 50}, "added_cations_1e14_per_cm2": {"Ba": 3.63, "Y": 3.63}, "method": "Learned potentials made this structure. NEP89 quenched the two films, and PET-MAD relaxed them, and then, with every mass set to 25 u, melted the middle of the stack at 5000 K, held it at 3200 K for 4.5 ps, cooled it to 1400 K in 9 ps and then to 100 K, and relaxed it. r²SCAN at 500 eV (PAW, Γ point, dipole correction) then relaxed it for up to 12 steps, towards 0.12 eV/Å. Atoms tagged 0 stayed where the potentials put them, and those tagged 2 moved as one body. The undoped stacks' and crystalline oxides' values were calculated beforehand in the DFT code, with the same PAW files. A threshold shift is the vacuum step of a blank, which is the same stack with a layer of HfO₂, less this stack's.", "check_against_measurements": "This method missed its check: for six elements, differences between mean shifts were 0.32 V off, where 0.25 was allowed and predicting no change gives 0.44. That supports a large change's direction, and not its size. The other quantities are unchecked. No measured shift was compared for Ba. Measured with Y alone, in other stacks: −0.14 V for 0.1 nm of its oxide, and −0.22 V for 0.7 nm (Zheng et al., IEEE Transactions on Electron Devices, 2022).", "limits": "There is no silicon channel, gate metal or fixed charge, and the layer was put at the interface by hand. The potentials have no explicit long-range electrostatics. PET-MAD's energies favour large dipoles more than r²SCAN's do, so it probably exaggerates differences between layers. The slab's free faces can set its gap. The melt's height is fixed by an assumed volume for each oxide, which the added thickness mostly repeats.", "note": "This is one small glass. Its step scatters from glass to glass by 0.6 to 1.2 V, depending on the layer, so only the mean of many is a prediction. A state's shares are as the DFT code divides it among the atoms, and another division would give other shares.", "zero_of_the_shifts": "The blank only adds HfO₂ to HfO₂, which should shift nothing, yet its vacuum step lies 0.26 ± 0.05 V from that of the stack with no layer, for an unknown cause. So the zero of these shifts is unsure by about that much, and those from the blank were mostly more negative than the measured ones.", "threshold_shift_of_all_cells_V": {"mean": -1.091, "standard_error": 0.063, "cells": 128, "mean_from_the_stack_with_no_layer": -0.827}, "r2SCAN": {"vacuum_step_hafnia_less_silica_eV": -0.186, "slab_gap_eV": 4.256, "highest_filled_state_shares": {"O": 0.93, "Si": 0.0, "Hf": 0.03, "Ba": 0.0, "Y": 0.03}, "lowest_empty_state_shares": {"O": 0.68, "Si": 0.24, "Hf": 0.01, "Ba": 0.06, "Y": 0.01}, "threshold_shift_V": -1.315, "largest_force_left_eV_per_angstrom": 0.055, "dopants": {"Ba": {"effective_coordination_number": 4.87, "oxygen_bond_angstrom": 2.688, "share_of_its_oxygens_on_Si": 0.67, "share_of_its_oxygens_on_Hf": 0.28}, "Y": {"effective_coordination_number": 5.46, "oxygen_bond_angstrom": 2.282, "share_of_its_oxygens_on_Si": 0.33, "share_of_its_oxygens_on_Hf": 0.56}}, "Si_O_Si_bridges": 44, "oxygens_on_one_Si": 8, "O_O_bonds": 0}, "structure_from_the_learned_potentials": {"cell_angstrom": [10.5, 10.5, 30.0], "elements": "O Si O O O O Si O O O Si O O O Si O O Si O Si O Si O O O Si O Si Si O Si Si O O O O Si O O O O O Si O O O O O Si Si Si Si O O O O O O O O Si O O Si Si Si O O Si O Si O O Hf O Hf Hf Hf Hf O Hf O Hf Hf O O Hf O Hf O Hf O Hf O O Hf O O O Hf O Hf O O O O O O O O O O Hf O O O O O O O O O O O Hf Hf Hf O Hf O O Hf O O O O Hf O Hf O Hf O O O Ba O O O Ba O Y Y O Ba Ba O Y O O O Y O", "tags": "010100001001101001000101011101000010001111011110110101011011111010010011112211221221121212112222111112212221122121222111122212211112121112222121111111111111111111", "positions_angstrom": [[2.121, 7.28, 5.43], [6.382, 8.446, 10.182], [10.264, 1.556, 8.165], [5.328, 2.029, 12.05], [2.691, 8.242, 7.919], [8.355, 8.876, 6.984], [4.831, 10.38, 6.313], [0.05, 10.174, 6.204], [1.49, 10.081, 14.111], [6.27, 8.581, 8.552], [0.687, 0.964, 6.941], [3.218, 8.677, 11.12], [1.11, 2.779, 10.368], [10.127, 7.461, 5.801], [2.409, 7.306, 11.108], [0.096, 8.623, 8.217], [5.405, 4.219, 6.58], [4.842, 5.815, 10.263], [1.073, 3.748, 7.77], [0.381, 2.865, 8.924], [3.674, 9.359, 5.735], [8.571, 3.986, 10.461], [3.021, 3.514, 5.906], [7.871, 8.145, 10.809], [0.8, 4.905, 5.446], [6.149, 3.335, 11.564], [7.343, 6.775, 13.034], [5.464, 2.552, 13.673], [0.868, 6.426, 6.013], [5.553, 7.163, 10.755], [1.425, 3.586, 6.194], [3.498, 0.993, 8.536], [4.831, 1.484, 5.839], [4.603, 10.494, 7.906], [9.551, 10.071, 13.794], [6.742, 6.724, 6.822], [9.913, 8.779, 6.754], [4.023, 2.496, 8.138], [3.451, 0.635, 10.122], [9.384, 3.404, 11.748], [0.015, 1.685, 15.128], [7.209, 3.094, 10.384], [6.857, 8.356, 7.066], [1.031, 4.393, 12.614], [3.281, 6.071, 10.525], [9.518, 3.773, 9.2], [1.183, 7.399, 10.094], [1.055, 6.288, 7.632], [0.568, 5.957, 12.972], [8.242, 6.77, 11.716], [1.317, 7.613, 8.522], [0.235, 0.67, 13.916], [0.813, 2.128, 5.791], [1.902, 6.856, 12.576], [2.126, 0.716, 7.684], [3.809, 0.006, 12.782], [4.274, 3.501, 14.094], [6.137, 9.443, 6.07], [0.668, 1.643, 12.645], [9.838, 6.583, 12.095], [4.038, 10.088, 11.242], [3.618, 8.596, 14.614], [0.226, 6.16, 14.517], [5.452, 5.758, 7.193], [3.143, 10.113, 14.264], [3.242, 7.932, 6.402], [4.287, 6.706, 6.586], [5.622, 9.706, 10.919], [4.372, 2.923, 6.595], [5.309, 5.519, 8.799], [0.463, 3.036, 11.874], [8.035, 5.497, 10.683], [4.382, 10.298, 20.971], [7.876, 4.229, 18.886], [2.618, 3.389, 22.549], [4.369, 4.803, 23.035], [4.549, 3.793, 19.064], [9.752, 1.28, 20.648], [4.368, 10.05, 23.049], [6.123, 5.915, 22.755], [5.996, 6.468, 20.513], [9.617, 3.385, 22.553], [0.868, 4.801, 23.035], [2.716, 6.376, 20.253], [4.074, 2.227, 20.256], [2.618, 0.663, 22.753], [9.81, 6.687, 20.408], [4.367, 8.676, 24.52], [0.584, 9.218, 18.6], [7.864, 3.428, 24.508], [3.359, 7.729, 16.556], [6.478, 2.898, 19.588], [9.619, 2.134, 24.137], [2.618, 8.637, 22.565], [4.365, 3.431, 24.506], [0.87, 10.049, 23.049], [5.777, 0.199, 18.89], [0.857, 5.294, 20.921], [6.393, 8.03, 19.336], [0.661, 3.886, 19.206], [8.293, 7.75, 15.824], [7.87, 4.801, 23.038], [0.868, 6.235, 24.566], [7.908, 5.68, 20.838], [4.369, 0.992, 24.565], [6.116, 3.391, 22.551], [6.116, 8.638, 22.565], [1.159, 2.308, 20.368], [7.871, 0.487, 20.958], [0.869, 0.991, 24.567], [0.871, 3.43, 24.506], [9.984, 0.5, 18.891], [2.619, 7.382, 24.144], [0.502, 3.043, 17.505], [7.874, 6.235, 24.569], [9.618, 0.658, 22.757], [6.121, 0.663, 22.755], [4.419, 2.8, 17.404], [8.068, 3.531, 17.096], [3.705, 5.992, 15.84], [1.133, 7.627, 19.945], [9.62, 5.913, 22.751], [9.617, 8.634, 22.564], [4.368, 6.236, 24.564], [5.994, 1.215, 20.534], [7.867, 10.048, 23.051], [6.119, 2.139, 24.136], [9.681, 5.418, 18.856], [2.568, 0.856, 20.509], [3.468, 7.287, 18.557], [3.508, 0.689, 15.378], [2.619, 2.14, 24.134], [4.291, 7.579, 20.822], [2.617, 5.915, 22.75], [6.058, 5.298, 18.82], [2.605, 4.683, 18.971], [4.567, 8.976, 19.235], [7.869, 0.99, 24.57], [9.62, 7.381, 24.144], [0.869, 8.676, 24.52], [6.12, 7.384, 24.146], [4.427, 5.065, 20.877], [7.864, 8.675, 24.522], [2.576, 10.098, 18.953], [4.616, 6.028, 13.605], [6.085, 1.458, 14.624], [9.228, 3.002, 19.755], [1.434, 8.187, 16.915], [7.096, 9.617, 14.009], [9.92, 9.667, 16.935], [9.341, 1.523, 16.969], [7.797, 8.898, 17.651], [9.323, 8.23, 19.218], [2.396, 3.4, 15.795], [8.286, 5.207, 15.089], [6.685, 3.682, 13.102], [10.364, 8.395, 15.29], [7.444, 0.266, 16.625], [0.796, 10.326, 20.983], [5.154, 4.557, 11.194], [5.297, 0.886, 16.728], [4.851, 9.04, 17.142]]}, "structure_after_r2SCAN": {"cell_angstrom": [10.5, 10.5, 30.0], "elements": "O Si O O O O Si O O O Si O O O Si O O Si O Si O Si O O O Si O Si Si O Si Si O O O O Si O O O O O Si O O O O O Si Si Si Si O O O O O O O O Si O O Si Si Si O O Si O Si O O Hf O Hf Hf Hf Hf O Hf O Hf Hf O O Hf O Hf O Hf O Hf O O Hf O O O Hf O Hf O O O O O O O O O O Hf O O O O O O O O O O O Hf Hf Hf O Hf O O Hf O O O O Hf O Hf O Hf O O O Ba O O O Ba O Y Y O Ba Ba O Y O O O Y O", "tags": "010100001001101001000101011101000010001111011110110101011011111010010011112211221221121212112222111112212221122121222111122212211112121112222121111111111111111111", "positions_angstrom": [[2.121, 7.28, 5.43], [6.43, 8.445, 10.18], [10.264, 1.556, 8.165], [5.442, 2.046, 12.107], [2.691, 8.242, 7.919], [8.355, 8.876, 6.984], [4.831, 10.38, 6.313], [0.05, 10.174, 6.204], [1.721, 10.154, 14.171], [6.27, 8.581, 8.552], [0.687, 0.964, 6.941], [3.269, 8.711, 11.092], [1.149, 2.787, 10.344], [10.127, 7.461, 5.801], [2.461, 7.342, 11.107], [0.096, 8.623, 8.217], [5.405, 4.219, 6.58], [4.883, 5.815, 10.278], [1.073, 3.748, 7.77], [0.381, 2.865, 8.924], [3.674, 9.359, 5.735], [8.617, 3.985, 10.483], [3.021, 3.514, 5.906], [7.932, 8.137, 10.766], [0.8, 4.905, 5.446], [6.224, 3.35, 11.572], [7.445, 6.86, 13.056], [5.667, 2.596, 13.712], [0.868, 6.426, 6.013], [5.615, 7.156, 10.764], [1.425, 3.586, 6.194], [3.498, 0.993, 8.536], [4.831, 1.484, 5.839], [4.603, 10.494, 7.906], [9.789, 10.105, 13.872], [6.742, 6.724, 6.822], [9.913, 8.779, 6.754], [4.023, 2.496, 8.138], [3.493, 0.655, 10.126], [9.454, 3.383, 11.742], [0.288, 1.761, 15.159], [7.261, 3.093, 10.373], [6.857, 8.356, 7.066], [1.094, 4.438, 12.568], [3.327, 6.095, 10.54], [9.542, 3.791, 9.2], [1.228, 7.41, 10.093], [1.055, 6.288, 7.632], [0.63, 5.99, 12.958], [8.309, 6.793, 11.717], [1.317, 7.613, 8.522], [0.457, 0.721, 13.963], [0.813, 2.128, 5.791], [1.953, 6.915, 12.58], [2.126, 0.716, 7.684], [3.952, 0.009, 12.782], [4.492, 3.559, 14.142], [6.137, 9.443, 6.07], [0.788, 1.67, 12.642], [9.907, 6.596, 12.06], [4.112, 10.106, 11.236], [3.824, 8.624, 14.645], [0.298, 6.197, 14.502], [5.452, 5.758, 7.193], [3.369, 10.147, 14.3], [3.242, 7.932, 6.402], [4.287, 6.706, 6.586], [5.681, 9.72, 10.88], [4.372, 2.923, 6.595], [5.309, 5.519, 8.799], [0.541, 3.053, 11.868], [8.073, 5.492, 10.727], [4.775, 10.31, 21.007], [8.265, 4.267, 18.967], [3.014, 3.41, 22.597], [4.764, 4.825, 23.083], [4.941, 3.809, 19.13], [10.14, 1.312, 20.712], [4.764, 10.072, 23.096], [6.518, 5.937, 22.802], [6.378, 6.499, 20.574], [10.013, 3.407, 22.601], [1.264, 4.822, 23.083], [3.093, 6.398, 20.301], [4.47, 2.235, 20.298], [3.014, 0.685, 22.8], [10.202, 6.722, 20.47], [4.763, 8.698, 24.568], [0.934, 9.255, 18.663], [8.26, 3.449, 24.555], [3.662, 7.776, 16.618], [6.868, 2.907, 19.636], [10.015, 2.156, 24.184], [3.013, 8.658, 22.613], [4.76, 3.453, 24.553], [1.265, 10.07, 23.096], [6.2, 0.19, 18.92], [1.25, 5.33, 20.974], [6.756, 8.046, 19.371], [1.039, 3.914, 19.28], [8.555, 7.842, 15.92], [8.266, 4.822, 23.086], [1.264, 6.256, 24.613], [8.295, 5.71, 20.886], [4.765, 1.014, 24.613], [6.511, 3.412, 22.599], [6.512, 8.66, 22.613], [1.545, 2.328, 20.422], [8.261, 0.503, 21.006], [1.265, 1.012, 24.614], [1.267, 3.451, 24.553], [10.335, 0.531, 18.954], [3.014, 7.403, 24.192], [0.879, 3.03, 17.603], [8.27, 6.256, 24.616], [10.014, 0.679, 22.805], [6.516, 0.685, 22.802], [4.791, 2.834, 17.458], [8.453, 3.598, 17.166], [3.962, 6.039, 15.885], [1.511, 7.653, 19.986], [10.015, 5.935, 22.798], [10.012, 8.656, 22.611], [4.764, 6.258, 24.612], [6.387, 1.217, 20.569], [8.263, 10.07, 23.098], [6.514, 2.16, 24.183], [10.071, 5.45, 18.919], [2.955, 0.877, 20.57], [3.817, 7.321, 18.597], [3.806, 0.711, 15.401], [3.015, 2.161, 24.182], [4.665, 7.608, 20.856], [3.013, 5.937, 22.797], [6.441, 5.322, 18.882], [2.99, 4.694, 19.035], [4.936, 8.992, 19.276], [8.264, 1.011, 24.618], [10.016, 7.403, 24.192], [1.264, 8.698, 24.568], [6.516, 7.406, 24.194], [4.818, 5.096, 20.925], [8.26, 8.697, 24.569], [2.948, 10.143, 18.998], [4.74, 6.087, 13.609], [6.336, 1.527, 14.658], [9.609, 3.035, 19.829], [1.736, 8.211, 16.964], [7.352, 9.634, 14.144], [10.243, 9.726, 16.999], [9.683, 1.588, 17.036], [8.136, 9.016, 17.764], [9.696, 8.266, 19.283], [2.72, 3.4, 15.915], [8.386, 5.323, 15.21], [6.839, 3.729, 13.066], [10.632, 8.444, 15.365], [7.77, 0.344, 16.64], [1.185, 10.348, 21.029], [5.204, 4.554, 11.2], [5.617, 0.916, 16.769], [5.179, 9.082, 17.16]]}, "run_times": ["melt and quench of 2 cells with the learned potential PET-MAD, 64 runs (162 atoms): 2,029 to 4,530 s each on 4 vCPUs (AMD EPYC, Intel Xeon).", "r²SCAN relaxation, 128 runs (162 atoms): 105 to 1,453 s each on 16 vCPUs (AMD EPYC, Intel Xeon).", "HSE06 single point, 4 runs (162 atoms): 361 to 460 s each on 16 vCPUs (AMD EPYC)."]}